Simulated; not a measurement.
{"formula": "PdSnP", "space_group": "P2_1/c", "property": "band gap", "method": {"name": "HSE06, without phonons or spin–orbit coupling, but for the values that name the coupling", "program": "dft", "known_error": "In our tests HSE06 closed several narrow gaps, of up to 0.3 eV, and an optical one of 0.75 eV. A zero can also be false where the real crystal has a lower symmetry."}, "structure": {"cell": {"a": 6.715, "b": 6.345, "c": 6.396, "beta": 121.91}, "sites": [["Pd", "4e", 0.2086, 0.0178, 0.497], ["Sn", "4e", 0.3369, 0.6283, 0.6873], ["P", "4e", 0.1551, 0.1328, 0.8233]], "relaxed_in": "r²SCAN", "starting_structure": "a guess, made by putting other elements into a known structure and scaling its cell"}, "values": {"band_gap_eV": 0.0, "band_gap_with_spin_orbit_eV": 0.0}, "ground_state": {"method": "r²SCAN", "program": "dft", "energy_above_hull_meV_per_atom": 78, "band_gap_eV": 0.0, "band_gap_with_spin_orbit_eV": 0.0, "magnetic_order": "none"}, "notes_on_the_results": {"notes": ["When HSE06 is made self-consistent with spin–orbit coupling, there is still no gap."]}, "run_times": {"this_property": ["HSE06 single point with band energies (12 atoms, 72 k-points, bands at 11 k-points): 32 s on 16 vCPUs (AMD EPYC).", "r²SCAN+SOC single point with band energies (12 atoms, 120 k-points, with a search for the band edges over many further k-points): 32 s on 16 vCPUs (AMD EPYC).", "HSE06+SOC single point with band energies (12 atoms, 72 k-points, bands at 4 k-points): 2.9 min on 32 vCPUs (AMD EPYC).", "Together these used 1.8 vCPU-hours."]}}